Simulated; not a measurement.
{"formula": "Rh5IrIn6", "space_group": "P2/m", "property": "Bader charges", "method": {"name": "r²SCAN, with Bader's analysis of the density", "program": "our DFT code", "known_error": "In our tests on over 100 crystals, our DFT code's and VASP's mean charges of an element differed by 0.01 e in the median, and by about 0.3 e at most, in perchlorates, where our DFT code's match a calculation with all the electrons."}, "notes": ["Sites are numbered by element in the order of the structure's list, and are given only where an element's atoms differ by 0.05 e or more.", "A Bader charge is not an oxidation state: in a salt it's usually smaller, and in an alloy it also counts how the atoms share the space.", "Our own script averages the atoms' charges, and gives any maximum of the density on a bond between two like atoms of a non-metal or metalloid to those atoms.", "Electrons between the atoms, as in an electride, count as an atom's unless the density has a maximum there.", "The values leave out spin–orbit coupling."], "values": {"mean_charges_e": {"Rh": -0.67, "Ir": -1.03, "In": 0.73}, "charges_of_unlike_sites_e": {"Rh1": -0.64, "Rh2": -0.7, "Rh3": -0.66}, "mean_basin_volumes_Å3": {"Rh": 17.9, "Ir": 20.4, "In": 14.7}}, "structure": {"cell": {"a": 4.59, "b": 6.278, "c": 7.115, "beta": 105.05}, "sites": [["Rh", "1a", 0, 0, 0], ["Rh", "2m", 0.3327, 0, 0.6663], ["Rh", "2n", 0.3317, 0.5, 0.6666], ["Ir", "1b", 0, 0.5, 0], ["In", "2j", 0.5, 0.2488, 0], ["In", "4o", 0.1681, 0.2496, 0.3344]], "relaxed_in": "r²SCAN", "starting_structure": "a calculated one from the Alexandria database"}, "ground_state": {"method": "r²SCAN", "program": "our DFT code", "energy_above_hull_meV_per_atom": 11, "magnetic_order": "none"}, "run_times": {"this_property": ["Our DFT code, r²SCAN single point with Bader charges (12 atoms, 440 k-points): 21 s on 16 vCPUs (AMD EPYC)."]}}